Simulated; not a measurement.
{"formula": "Li4SrP2", "space_group": "R-3m", "property": "point defect", "of": {"defect": "Na on Sr's site"}, "method": {"name": "r²SCAN supercell at one k-point, searched from several starting structures in PBEsol, corrected for its size, and set against HSE06's band edges", "program": "VASP 6.6.1, with our DFT code for the band edges and the permittivity, and pydefect 0.10.1 for the correction", "known_error": "Twenty-four acceptors' levels were 0.26 eV from measured ones on average, and mostly too deep; formation energies were 0.5 eV off for Schottky and Frenkel pairs, nearly all in halides, and a like calculation of neutral oxygen vacancies was 0.8 eV off."}, "notes": ["Charges from +1 to −1 were calculated, in a supercell of 49 atoms whose images lie 10.2 Å apart. There, at one mean-value k-point, away from Γ, VASP relaxed ten defect structures with PBEsol, and then, with r²SCAN, the best at each charge that the defect held. A relaxation stops, often at its first step in the second functional, once it is predicted to gain under 4 meV more in the first or 8 meV in the second, and that gain is counted. One that runs out of steps may have up to 50 meV left. The size correction (after Kumagai and Oba) uses a static permittivity of 13.2 to 17.6 by axis.", "Aligned by the mean electrostatic potential, HSE06's valence-band top lies 0.31 eV below r²SCAN's, and its conduction-band bottom 0.04 eV below r²SCAN's, whose gap is 1.38 eV with the supercell's settings. Unless it is said below, a deep level stays put while those edges move, so its depth changes by that edge's shift.", "Only the nearest neighbours are listed, so longer bonds may be left out.", "The remaining notes are on the crystal's structure and ground state.", "The gap in r²SCAN is typically 20 to 30% too narrow, by our tests."], "caution": "Some of these results are doubtful; see the notes after them.", "values": {"host_band_gap_eV": 1.65, "stable_charges": [0, -1], "transition_levels": [{"charges": "0/-1", "above_valence_band_eV": 0.04, "below_conduction_band_eV": 1.61, "kind": "shallow acceptor"}], "formation_energy_with_fermi_level_at_valence_band_top_eV": {"0": 0.96, "-1": 1.01}, "formation_energy_with_fermi_level_in_mid_gap_eV": 0.18, "growth_for_these_energies": {"favours_the_defect": "most", "chemical_potentials_from_elements_at_0_K_eV": {"Na": -0.42, "Sr": -2.07}, "in_equilibrium_with": ["solid Li₃P from the Materials Project", "solid Na₅P₄ (structure by analogy)", "solid Na₂LiP from OQMD"]}}, "structure": {"cell": {"a": 4.284, "c": 23.526}, "sites": [["Li", "6c", 0, 0, 0.1377], ["Li", "6c", 0, 0, 0.4298], ["Sr", "3a", 0, 0, 0], ["P", "6c", 0, 0, 0.2458]], "relaxed_in": "r²SCAN", "starting_structure": "a calculated one from the Materials Project"}, "ground_state": {"method": "r²SCAN", "program": "our DFT code", "energy_above_hull_meV_per_atom": 0, "magnetic_order": "none"}, "notes_on_the_results": {"notes": ["The level (0/−1) is shallow: no deeper state of its hole was found by a search that began in PBEsol, and a hydrogen-like model with a calculated band mass of 0.7 free-electron masses binds it by roughly 0.045 eV.", "At a charge of −1, it has 8 Li at 3.17 to 3.26 Å, 6 P at 3.26 Å and 6 Sr at 4.24 to 4.28 Å, where Sr had 6 P at 3.22 Å, 8 Li at 3.24 to 3.36 Å and 6 Sr at 4.28 Å.", "With the Fermi level at the valence-band top, the formation energy is 2.18 eV at a charge of +1. By these runs that charge is never stable, and in a larger cell the defect may not keep it.", "With the Fermi level less than 0.65 eV below the conduction-band bottom its energy is below zero, so it would form until it had pushed the Fermi level back."]}, "run_times": {"this_property": ["Our DFT code, r²SCAN single point (7 atoms, 81 k-points): 5 s on 4 vCPUs (AMD EPYC).", "Our DFT code, HSE06 single point with band energies (7 atoms, 196 k-points, bands at 1 k-point): 28 s on 16 vCPUs (Intel Xeon).", "Our DFT code, r²SCAN single point with band energies (7 atoms, 196 k-points, bands at 4 k-points): 3 s on 4 vCPUs (AMD EPYC).", "Our DFT code, r²SCAN DFPT Γ-point phonons, permittivity and Born charges with their ground state (7 atoms, 196 k-points, further k-points of its own for the field's response): 18 s on 16 vCPUs (AMD EPYC).", "pydefect, finite-size charge corrections, 9 runs: 2 to 4 s each on 4 vCPUs, summing to 21 s.", "Its runs, timed or not, include those on the perfect crystal, and any on an element, but not those behind its hull of competing phases."]}}